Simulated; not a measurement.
{"material": "amorphous Sb₄₉Ge₁₉S₃₂", "nominal_atomic_percent": {"Ge": 19.0, "S": 32.0, "Sb": 49.0}, "how_its_cells_were_made": "A learned potential (a NEP) cooled 6 melts of about 100 atoms (starting temperature 1200 K) at 0.7 K/ps, under 0.3 GPa, and another, PET-MAD, annealed them. VASP, in r²SCAN+rVV10 without spin, then relaxed each glass's atoms and volume at 0 K. The melts were cooled under a load, which was chosen to bring six trial glasses near their measured densities. So fast a quench leaves more disorder than a real glass has, and the composition may really crystallise or unmix.", "cell": "Number 1 of 6. One cell's values scatter about the glass's.", "atoms_in_the_cell": {"Ge": 19, "S": 31, "Sb": 48}, "structure": {"method": "A learned potential's quench, last relaxed in r²SCAN+rVV10 by our DFT code.", "cubic_cell_side_angstrom": 14.073, "positions_angstrom": {"Ge": [[10.13, 11.38, 8.31], [12.89, 9.13, 12.83], [9.25, 2.15, 3.56], [1.3, 0.68, 10.05], [0.51, 12.17, 11.64], [0.06, 7.63, 3.02], [12.62, 1.03, 3.2], [7.96, 13.26, 13.32], [5.38, 8.52, 10.8], [6.93, 12.79, 9.39], [7.27, 11.2, 1.91], [8.98, 0.03, 2.21], [0.63, 1.79, 5.98], [5.81, 9.03, 3.97], [10.85, 4.48, 10.96], [4.21, 13.63, 11.65], [0.85, 10.74, 7.77], [12.48, 12.62, 5.86], [11.95, 10.85, 9.9]], "S": [[11.55, 9.04, 0.72], [13.74, 9.61, 9.51], [12.71, 12.85, 10.58], [7.21, 0.56, 0.85], [0.61, 1.69, 3.7], [6.95, 3.72, 13.48], [13.0, 4.37, 1.49], [8.28, 12.42, 3.5], [9.96, 13.97, 12.63], [3.63, 2.16, 13.9], [12.4, 12.93, 3.63], [12.46, 7.54, 5.78], [12.25, 1.18, 1.02], [2.57, 2.53, 9.9], [13.1, 10.55, 6.27], [6.35, 12.67, 11.74], [9.16, 12.82, 9.74], [8.54, 11.26, 0.06], [1.0, 7.31, 0.93], [10.4, 12.82, 6.58], [10.96, 9.97, 11.67], [11.29, 2.18, 4.54], [0.17, 11.06, 13.5], [7.49, 9.06, 2.45], [5.87, 9.19, 12.97], [5.18, 11.81, 1.51], [14.06, 13.83, 6.85], [0.9, 0.28, 12.42], [9.25, 3.87, 2.12], [10.08, 5.42, 12.98], [6.47, 10.59, 5.42]], "Sb": [[1.25, 3.0, 0.74], [4.85, 7.6, 7.42], [4.09, 5.27, 8.86], [2.0, 8.25, 7.22], [12.59, 5.64, 3.89], [12.89, 9.91, 2.56], [6.33, 14.01, 5.75], [11.83, 6.43, 9.44], [4.81, 2.04, 10.78], [6.16, 10.07, 8.71], [9.91, 2.31, 7.58], [4.13, 5.66, 13.62], [7.93, 7.38, 13.07], [3.72, 10.04, 2.65], [2.73, 8.83, 10.91], [10.98, 13.1, 0.65], [5.16, 3.1, 3.13], [12.68, 2.79, 11.91], [2.91, 13.95, 13.99], [0.9, 4.52, 12.33], [8.71, 9.19, 7.59], [2.58, 12.28, 9.85], [4.07, 0.46, 4.03], [4.55, 11.79, 6.53], [9.29, 3.16, 13.84], [6.61, 5.64, 0.96], [12.96, 1.7, 9.26], [14.02, 3.84, 7.63], [3.16, 1.25, 6.65], [8.68, 3.15, 10.0], [10.94, 9.06, 4.57], [7.61, 5.55, 8.85], [9.28, 7.62, 9.93], [11.35, 4.8, 7.07], [6.03, 5.99, 11.22], [2.96, 4.72, 2.25], [4.31, 3.84, 5.9], [1.79, 4.87, 4.91], [2.34, 7.65, 4.44], [7.87, 3.23, 5.63], [3.51, 8.46, 13.76], [6.32, 1.23, 8.42], [13.15, 6.15, 13.88], [8.63, 6.08, 5.39], [10.06, 6.8, 2.96], [1.55, 6.47, 9.61], [2.46, 11.63, 4.61], [5.73, 6.47, 4.7]]}}, "density": {"method": "The volume that VASP's r²SCAN+rVV10 gave after the learned potential's quench.", "known_error": "It was about 4% under the measured density in 32 chalcogenide glasses and films.", "g_per_cm3": 4.9}, "thermal_conductivity": {"method": "Calculated by the harmonic theory of Allen and Feldman, in r²SCAN+rVV10 without spin, by our plane-wave PAW DFT code. That relaxed the cell's atoms again at its volume, to 0.003 eV/Å, and found its force constants by perturbation theory, at 300 eV and Γ. They were interpolated to 4×4×4 wavevectors. The long-ranged forces of the Born charges are left out in this cell, where the filled and empty levels at that k-point, which may be a defect's, lie within 0.5 eV, and the levels there are smeared by 0.05 eV. A mode's diffusivity sums its couplings to the others by the heat flux, and we gave that sum's delta function a Gaussian's standard deviation of 0.45 meV, which is four spacings of the lower half of the modes. The modes have Bose–Einstein statistics, and the structure is frozen at every temperature. Anharmonicity, the long free paths of sound waves, any electrons' heat and a film's interfaces are left out.", "known_error": "It usually reads low, and it failed its check on changes. For about 35 chalcogenide glasses and films at room temperature, it gave a median of about 0.75 of the measured value, and 0.6 to 1.15 for eight in ten. Most bulk selenides read about 0.7, as did Ge₂Sb₂Te₅, the best-measured film, while one laboratory's films and two Te-rich glasses mostly read high. It followed the changes among bulk Ge–Ga–Se glasses, but among like tellurides it did worse than assuming none. Other temperatures are unchecked, and many such glasses soften or crystallise below 600 K.", "at_300_k_w_per_m_k": 0.167, "along_x_y_and_z_at_300_k_w_per_m_k": [0.161, 0.157, 0.182], "by_temperature_w_per_m_k": {"100 K": 0.15, "150 K": 0.159, "200 K": 0.163, "250 K": 0.165, "300 K": 0.167, "400 K": 0.168, "500 K": 0.169, "600 K": 0.169}}, "run_times": ["r²SCAN+rVV10 relaxation, perturbation theory and Allen–Feldman sums in our DFT code (98 atoms): 607 s on 16 vCPUs (AMD EPYC)."]}